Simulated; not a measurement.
{"formula": "CsAg2Br3", "space_group": "Cmcm", "property": "refractive index and optical absorption", "method": {"name": "r²SCAN+rVV10 by independent particles, moved to HSE06's gap, without excitons, local fields, phonons or spin–orbit coupling", "program": "dft", "known_error": "In our tests on 54 crystals with direct gaps over 1.2 eV, it missed the refractive index measured below the gap by 3% on average, while Abbe numbers were about a quarter too high, and absorption near the edge was often only half the measured."}, "notes": ["The onsets share the error of HSE06's gap. In our tests on 80 compounds of Cu or Ag, HSE06 missed the measured gap by 0.35 eV on average, and was usually too narrow.", "The remaining notes are on the crystal's structure and ground state.", "r²SCAN+rVV10 puts Cu's and Ag's filled d levels too high, so such a compound's gap is typically 1 to 2 eV too narrow, and can close."], "caution": "Some of these results are doubtful; see the notes after them.", "structure": {"cell": {"a": 10.456, "b": 12.946, "c": 5.803}, "sites": [["Cs", "4c", 0, 0.1986, 0.25], ["Ag", "8e", 0.322, 0, 0], ["Br", "4c", 0, 0.6171, 0.25], ["Br", "8g", 0.2013, 0.8594, 0.25]], "relaxed_in": "r²SCAN+rVV10", "starting_structure": "a guess, made by putting other elements into another crystal's structure, and relaxing or resizing it with learned potentials"}, "values": {"refractive_index_at_long_wavelengths": 1.89, "electronic_permittivity": 3.56, "refractive_index_at_589_nm": 1.94, "refractive_index_at_589_nm_by_polarisation": {"along a": 1.94, "along b": 1.96, "along c": 1.93}, "birefringence_at_long_wavelengths": 0.016, "birefringence_at_589_nm": 0.024, "abbe_number": 20, "onset_of_direct_absorption_at_1_per_μm_eV": 3.39, "onset_above_band_gap_eV": 0.08, "onset_of_direct_absorption_at_10_per_μm_eV": 4.2, "direct_absorption_at_589_nm_per_μm": 0, "efficiency_of_an_ideal_solar_cell_0.5_μm_thick_by_direct_absorption_percent": 1.8}, "ground_state": {"method": "r²SCAN+rVV10", "program": "dft", "energy_above_hull_meV_per_atom": 21, "magnetic_order": "none"}, "notes_on_the_results": {"notes": ["Every transition is moved up by 0.80 eV, which makes the least direct gap 3.31 eV, as in HSE06. That is also its band gap.", "The transition across r²SCAN+rVV10's least direct gap, at Γ, is allowed: its Kane energy 2|p|²/m is 1.30 eV, as a mean over polarisations (3.9 along a, 0.00 along b and 0.00 along c).", "Some polarisation reaches 1 per μm at 3.33 eV, and at 3.54 eV all of them do, a spread of 0.21 eV. By axis, it is first reached at 3.33 eV along a, 3.54 eV along b and 3.42 eV along c.", "Up to 10 eV, the mean ε₂, smoothed by 0.1 eV, has peaks of 1.3 at 4.4 eV, 2.0 at 5.4 eV and 5.3 at 8.1 eV.", "Spin–orbit coupling, which is left out, narrows the band gap by 0.07 eV, and may move the onsets by as much."]}, "run_times": {"this_property": ["HSE06 single point with band energies (12 atoms, 36 k-points, bands at 6 k-points): 37 s on 16 vCPUs (Intel Xeon).", "r²SCAN+rVV10 single point with independent-particle optics (12 atoms, 48 k-points, 12-point k-mesh for the optics, 136 bands, k·p interpolation between the k-points): 64 s on 4 vCPUs (Intel Xeon).", "r²SCAN+rVV10 single point with independent-particle optics (12 atoms, 48 k-points, 1 k-point for the optics, 28 empty bands): 34 s on 4 vCPUs (Intel Xeon).", "Together these used 16 vCPU-minutes."]}}